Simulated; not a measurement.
{"formula": "ScVO4", "space_group": "I4_1/amd", "property": "effective masses", "method": {"name": "r²SCAN without spin–orbit coupling or phonons, as the bare bands' conductivity masses, averaged over each edge's carriers at 300 K", "program": "The DFT code and BoltzTraP2 26.3.1"}, "notes": ["A carrier's mass is the harmonic mean over directions.", "The distance to the next band is the least at one k-point, among the states within 0.1 eV of the edge.", "The remaining notes are on the crystal's structure and ground state.", "In our tests on thirteen oxides of pentavalent V, the gap in r²SCAN was from 13% narrower than the measured one to 30% wider, and more often wider."], "caution": "Some of these results are doubtful; see the notes after them.", "structure": {"origin_choice": 2, "cell": {"a": 6.78, "c": 6.118}, "sites": [["Sc", "4a", 0, 0.75, 0.125], ["V", "4b", 0, 0.25, 0.375], ["O", "16h", 0, 0.0571, 0.197]], "relaxed_in": "r²SCAN", "starting_structure": "a measured one from the Crystallography Open Database"}, "values": {"electron_mass_mₑ": 1.2, "electron_masses_by_direction_mₑ": {"in the ab plane": 1.3, "along c": 0.92}, "electron_density_of_states_mass_mₑ": 1.1, "effective_density_of_conduction_states_at_300_K_per_cm3": 3.1e+19, "conduction_bottom_at": "Γ", "distance_to_the_next_conduction_band_eV": 0.74, "hole_mass_mₑ": 3.6, "hole_masses_by_direction_mₑ": {"in the ab plane": 3.0, "along c": 6.0}, "hole_density_of_states_mass_mₑ": 4.2, "effective_density_of_valence_states_at_300_K_per_cm3": 2.2e+20, "valence_top_at": "Γ", "distance_to_the_next_valence_band_eV": 0.16}, "ground_state": {"method": "r²SCAN", "program": "dft", "energy_above_hull_meV_per_atom": 0, "magnetic_order": "none"}, "notes_on_the_results": {"on_the_method": {"known_error": "We have no test on bands as narrow as its holes', whose masses depend strongly on the functional, and whose real carriers often hop as small polarons, while in our tests the electrons' masses of 12 semiconductors were 8% off HSE06's."}}, "run_times": {"this_property": ["r²SCAN single point with band energies, 2 runs (12 atoms, 4×4×4 k-mesh): 4 s (bands at 46 k-points) and 4 s (bands at 60 k-points) on 4 vCPUs (AMD EPYC).", "r²SCAN single point with band energies, 3 runs (12 atoms, 4×4×4 k-mesh): from 4 s (bands at 158 k-points) to 8 s (bands at 320 k-points) on 16 vCPUs (AMD EPYC), summing to 17 s.", "BoltzTraP2, band interpolation and Boltzmann transport (12 atoms, 4 bands, 240 irreducible k-points): 7 s on 4 vCPUs (AMD EPYC).", "Together these used 5.5 vCPU-minutes."]}}